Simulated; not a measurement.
{"formula": "C10H12O4S", "space_group": "P2_1", "property": "refractive index and optical absorption", "method": {"name": "r²SCAN+rVV10 by independent particles, moved to HSE06's gap, without excitons, local fields, phonons or spin–orbit coupling", "program": "dft", "known_error": "In our tests on three crystals of molecules or rare-gas atoms the refractive index was 6 to 9% too high, partly because their relaxed cells are denser than the measured ones."}, "notes": ["Local fields, which are strong in a molecule or a molecular ion, would lower the index most along its bonds, and can halve the birefringence, though they hardly changed a carbonate's.", "The onsets rest on HSE06's gap, which is too narrow in such crystals, and leave out excitons, which lower a real edge and so take back much of that error, or reverse it. In our two tests, that gap lay 0.3 and 0.4 eV above the measured edge of absorption.", "Coordinates of k are in the reciprocal axes of the conventional cell.", "The remaining notes are on the crystal's structure and ground state.", "In a crystal of molecules, the gap in r²SCAN+rVV10 was typically 35 to 45% narrower than by G₀W₀ in our tests."], "structure": {"cell": {"a": 8.658, "b": 5.634, "c": 11.131, "beta": 111.13}, "sites": [["C", "2a", -0.0004, 0, 0.116], ["C", "2a", 0.0903, 0.2206, 0.3586], ["C", "2a", 0.1011, 0.038, 0.4457], ["C", "2a", 0.1848, 0.0051, 0.153], ["C", "2a", 0.2051, 0.405, 0.3866], ["C", "2a", 0.2305, 0.0413, 0.5642], ["C", "2a", 0.3328, 0.4063, 0.5062], ["C", "2a", 0.3455, 0.2255, 0.5945], ["C", "2a", 0.4164, 0.2343, 0.1588], ["C", "2a", 0.4466, 0.4278, 0.077], ["H", "2a", 0.0092, 0.8976, 0.4212], ["H", "2a", 0.0389, 0.3248, 0.8644], ["H", "2a", 0.0644, 0.5473, 0.985], ["H", "2a", 0.1951, 0.5432, 0.3164], ["H", "2a", 0.2413, 0.8998, 0.6327], ["H", "2a", 0.3927, 0.5953, 0.0914], ["H", "2a", 0.3932, 0.3804, 0.9753], ["H", "2a", 0.4231, 0.5487, 0.5301], ["H", "2a", 0.4463, 0.2292, 0.6869], ["H", "2a", 0.4676, 0.0648, 0.1448], ["H", "2a", 0.4657, 0.2768, 0.2616], ["H", "2a", 0.4202, 0.9517, 0.8971], ["O", "2a", 0.0863, 0.9398, 0.8544], ["O", "2a", 0.2151, 0.6061, 0.7771], ["O", "2a", 0.2376, 0.2084, 0.1219], ["O", "2a", 0.273, 0.8411, 0.2073], ["S", "2a", 0.0712, 0.7099, 0.7932]], "relaxed_in": "r²SCAN+rVV10", "starting_structure": "a measured one from the Crystallography Open Database"}, "values": {"refractive_index_at_long_wavelengths": 1.69, "electronic_permittivity": 2.86, "refractive_index_at_589_nm": 1.72, "refractive_index_at_589_nm_by_polarisation": {"at 34° from c": 1.64, "along b": 1.74, "at 56° from a": 1.79}, "birefringence_at_long_wavelengths": 0.135, "birefringence_at_589_nm": 0.152, "abbe_number": 32, "onset_of_direct_absorption_at_1_per_μm_eV": 5.27, "onset_above_band_gap_eV": 0.03, "onset_of_direct_absorption_at_10_per_μm_eV": 5.27, "direct_absorption_at_589_nm_per_μm": 0, "efficiency_of_an_ideal_solar_cell_0.5_μm_thick_by_direct_absorption_percent": 0.0}, "ground_state": {"method": "r²SCAN+rVV10", "program": "dft", "energy_above_hull_meV_per_atom": 203, "magnetic_order": "none"}, "notes_on_the_results": {"notes": ["Every transition is moved up by 0.76 eV, which makes the least direct gap 5.27 eV, as in HSE06. The band gap in HSE06 is 5.24 eV, and without phonons nothing is absorbed between the two.", "The transition across r²SCAN+rVV10's least direct gap, at a point near k = (0.24, 0.43, −0.15), is weak: its Kane energy 2|p|²/m is 0.46 eV, as a mean over polarisations. The first transition at that point whose mean Kane energy is 1 eV or more lies 0.06 eV higher. But absorption is strong just above that gap, so the transition across the least direct gap doesn't describe the edge.", "Up to 12 eV, the mean ε₂, smoothed by 0.1 eV, has peaks of 3.6 at 5.8 eV, 3.9 at 6.2 eV and 1.3 at 7.0 eV.", "The remaining notes are on the crystal's structure and ground state.", "Its volume ends 8% smaller than in the measured structure from which it began. The calculation leaves out thermal and zero-point expansion."]}, "run_times": {"this_property": ["HSE06 single point with band energies (54 atoms, 12 k-points, bands at 9 k-points): 54 s on 16 vCPUs (AMD EPYC).", "r²SCAN+rVV10 single point with independent-particle optics (54 atoms, 36 k-points, 18-point k-mesh for the optics, 208 bands, k·p interpolation between the k-points): 36 s on 16 vCPUs (AMD EPYC).", "r²SCAN+rVV10 single point with independent-particle optics (54 atoms, 36 k-points, 1 k-point for the optics, 86 empty bands): 39 s on 16 vCPUs (AMD EPYC).", "Together these used 34 vCPU-minutes."]}}